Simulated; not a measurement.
{"formula": "Rb2Pb2S3", "space_group": "C2/c", "property": "refractive index and optical absorption", "method": {"name": "r²SCAN+rVV10 by independent particles, moved to HSE06's gap, without excitons, local fields, phonons or spin–orbit coupling", "program": "dft", "known_error": "In our tests on 54 crystals with direct gaps over 1.2 eV, it missed the refractive index measured below the gap by 3% on average, while Abbe numbers were about a quarter too high, and absorption near the edge was often only half the measured."}, "notes": ["If p, d or f levels of Pb form a band edge, spin–orbit coupling mixes them, which can brighten a weak or forbidden transition, though not one that parity forbids, and can shrink the spread between polarisations.", "The onsets share the error of HSE06's gap. In our tests on 150 semiconductors to which it gave 1 to 4 eV, HSE06 missed the measured gap by 0.3 eV on average, and was up to about 1 eV too narrow in ionic ones.", "Coordinates of k are in the reciprocal axes of the conventional cell."], "caution": "Some of these results are doubtful; see the notes after them.", "values": {"refractive_index_at_long_wavelengths": 2.36, "electronic_permittivity": 5.56, "refractive_index_at_589_nm": 2.56, "refractive_index_at_589_nm_by_polarisation": {"along b": 2.47, "nearly perpendicular to the bc plane": 2.49, "at 6° from c": 2.72}, "birefringence_at_long_wavelengths": 0.197, "birefringence_at_589_nm": 0.253, "abbe_number": null, "onset_of_direct_absorption_at_1_per_μm_eV": 2.78, "onset_above_band_gap_eV": 0.46, "onset_of_direct_absorption_at_10_per_μm_eV": 3.09, "direct_absorption_at_589_nm_per_μm": 0, "efficiency_of_an_ideal_solar_cell_0.5_μm_thick_by_direct_absorption_percent": 6.2}, "structure": {"cell": {"a": 11.861, "b": 10.932, "c": 7.557, "beta": 114.23}, "sites": [["Rb", "8f", 0.0874, 0.1856, 0.0363], ["Pb", "8f", 0.1618, 0.4204, 0.4801], ["S", "4e", 0, 0.5808, 0.25], ["S", "8f", 0.2041, 0.0767, 0.7515]], "relaxed_in": "r²SCAN+rVV10", "starting_structure": "a calculated one from the Open Quantum Materials Database"}, "ground_state": {"method": "r²SCAN+rVV10", "program": "dft", "energy_above_hull_meV_per_atom": 0, "magnetic_order": "none"}, "notes_on_the_results": {"notes": ["Every transition is moved up by 0.45 eV, which makes the least direct gap 2.67 eV, as in HSE06. The band gap in HSE06 is 2.32 eV, and without phonons nothing is absorbed between the two.", "The transition across r²SCAN+rVV10's least direct gap, at a point near k = (0, 0.87, 0), is weak: its Kane energy 2|p|²/m is 0.02 eV, as a mean over polarisations. The first transition at that point whose mean Kane energy is 1 eV or more lies 0.25 eV higher.", "Some polarisation reaches 1 per μm at 2.75 eV, and at 2.89 eV all of them do, a spread of 0.14 eV. The first polarisation lies along b and the last nearly perpendicular to the bc plane, 90° apart.", "Up to 10 eV, the mean ε₂, smoothed by 0.1 eV, has a peak of 10 at 4.8 eV.", "The mean index rises by 0.2117 from 656 to 486 nm, for an Abbe number of 7.4, which doesn't count, since the crystal absorbs at or near those wavelengths.", "Sunlight (AM1.5G) offers 8.6 mA/cm² above the band gap of 2.32 eV, of which a film 500 nm thick on a mirror, with no reflection at its front, absorbs 3.4 by direct transitions. With only the radiative loss of a perfect absorber with that gap, a film's efficiency would be 6.2%. With so indirect a gap a real film also absorbs with a phonon's help, as silicon does, and could be far more efficient.", "Spin–orbit coupling, which is left out, narrows the least direct gap by 0.09 eV, and may move the onsets by as much.", "The remaining notes are on the crystal's structure and ground state.", "Spin–orbit coupling narrows the gap in r²SCAN+rVV10 little, if at all. In our tests on such compounds of Pb, Bi or Po, that gap was typically 20 to 30% narrower than HSE06's, which may itself be too wide."]}, "run_times": {"this_property": ["HSE06 single point with band energies (14 atoms, 3×3×3 k-mesh, bands at 8 k-points): 23 s on 16 vCPUs (AMD EPYC).", "r²SCAN+rVV10 single point with independent-particle optics (14 atoms, 36 k-points, 142 bands, k·p interpolation between the k-points): 67 s on 4 vCPUs (AMD EPYC).", "r²SCAN+rVV10 single point with independent-particle optics (14 atoms, 36 k-points, 1 k-point for the optics, 28 empty bands): 27 s on 4 vCPUs (AMD EPYC).", "Together these used 12 vCPU-minutes."]}}